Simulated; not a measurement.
{"formula": "C18H20N2O4S2", "space_group": "P-1", "property": "Bader charges", "method": {"name": "r²SCAN+rVV10, with Bader's analysis of the density", "program": "our DFT code", "known_error": "In our tests on over 100 crystals, our DFT code's and VASP's mean charges of an element differed by 0.01 e in the median, and by about 0.3 e at most, in perchlorates, where our DFT code's match a calculation with all the electrons."}, "notes": ["Sites are numbered by element in the order of the structure's list, and are given only where an element's atoms differ by 0.05 e or more.", "A Bader charge is not an oxidation state: in a salt it's usually smaller, and in an alloy it also counts how the atoms share the space.", "Our own script averages the atoms' charges, and gives any maximum of the density on a bond between two like atoms of a non-metal or metalloid to those atoms.", "The remaining notes are on the crystal's structure and ground state.", "In a crystal of molecules, the gap in r²SCAN+rVV10 was typically 35 to 45% narrower than by G₀W₀ in our tests."], "values": {"mean_charges_e": {"C": 0.07, "H": 0.08, "O": -1.38, "N": -1.25, "S": 2.64}, "charges_of_unlike_sites_e": {"C1": -0.02, "C2": -0.22, "C3": -0.01, "C4": 0.0, "C5": -0.24, "C6": -0.01, "C7": -0.02, "C8": 0.77, "C9": 0.37, "H1": 0.07, "H2": 0.11, "H3": 0.12, "H4": 0.1, "H5": 0.08, "H6": 0.11, "H7": 0.0, "H8": 0.09, "H9": 0.07, "H10": 0.03}, "mean_basin_volumes_Å3": {"C": 10.1, "H": 6.4, "O": 17.8, "N": 15.7, "S": 6.8}}, "structure": {"cell": {"a": 6.837, "b": 7.888, "c": 8.526, "alpha": 90.67, "beta": 68.83, "gamma": 88.21}, "sites": [["C", "2i", 0.0276, 0.066, 0.1738], ["C", "2i", 0.0696, 0.18, 0.6568], ["C", "2i", 0.116, 0.057, 0.7555], ["C", "2i", 0.1165, 0.8192, 0.3741], ["C", "2i", 0.1711, 0.5016, 0.7315], ["C", "2i", 0.2181, 0.0653, 0.2001], ["C", "2i", 0.2593, 0.943, 0.3024], ["C", "2i", 0.3789, 0.1874, 0.1206], ["C", "2i", 0.4678, 0.5871, 0.0446], ["H", "2i", -0.0036, 0.1619, 0.0952], ["H", "2i", 0.0115, 0.5457, 0.7492], ["H", "2i", 0.1503, 0.7226, 0.4508], ["H", "2i", 0.1819, 0.4475, 0.8456], ["H", "2i", 0.2619, 0.0605, 0.7781], ["H", "2i", 0.2816, 0.6027, 0.6849], ["H", "2i", 0.3241, 0.6358, 0.0276], ["H", "2i", 0.4042, 0.943, 0.3266], ["H", "2i", 0.4321, 0.5718, 0.1793], ["H", "2i", 0.5212, 0.1752, 0.1522], ["O", "2i", 0.2177, 0.405, 0.4244], ["O", "2i", 0.4572, 0.2762, 0.5542], ["N", "2i", 0.3606, 0.2997, 0.0206], ["S", "2i", 0.2495, 0.3415, 0.5721]], "relaxed_in": "r²SCAN+rVV10", "starting_structure": "a measured one from the Crystallography Open Database"}, "ground_state": {"method": "r²SCAN+rVV10", "program": "our DFT code", "energy_above_hull_meV_per_atom": 231, "magnetic_order": "none"}, "notes_on_the_results": {"notes": ["The remaining notes are on the crystal's structure and ground state.", "Its volume ends 7% smaller than in the measured structure from which it began. The calculation leaves out thermal and zero-point expansion."]}, "run_times": {"this_property": ["Our DFT code, r²SCAN+rVV10 single point with Bader charges (46 atoms, 120 k-points): 21 s on 16 vCPUs (AMD EPYC)."]}}